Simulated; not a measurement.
{"formula": "CuAl5Te8", "space_group": "P-42m", "property": "spin–orbit splittings at the band edges", "method": {"name": "r²SCAN with spin–orbit coupling", "program": "dft", "known_error": "In our tests on 11 semiconductors with no atom heavier than tellurium, r²SCAN's split-off energies were typically 5% under the measured ones (in Carrier and Wei, arXiv:cond-mat/0403409), while its gaps are usually too narrow, and its spin splittings have had only one test against measurement (Sakano et al., arXiv:1205.3005)."}, "notes": ["The bands, and so the gap, were made self-consistent with spin–orbit coupling, with no atom moved.", "The remaining notes are on the crystal's structure and ground state.", "r²SCAN+rVV10 puts Cu's and Ag's filled d levels too high, so such a compound's gap is typically 0.6 to 1.1 eV too narrow, and can close."], "caution": "The crystal's structure or ground state is in some doubt; see the notes after the results.", "structure": {"cell": {"a": 5.917, "c": 12.037}, "sites": [["Cu", "1a", 0, 0, 0], ["Al", "1b", 0.5, 0.5, 0.5], ["Al", "4m", 0, 0.5, 0.2441], ["Te", "4n", 0.2338, 0.2338, 0.3831], ["Te", "4n", 0.2593, 0.2593, 0.8839]], "relaxed_in": "r²SCAN+rVV10", "starting_structure": "a calculated one, made by putting other elements into a structure from the Materials Project or the Crystallography Open Database and relaxing it with the learned potential PET-OMat"}, "values": {"r²SCAN_gap_without_the_coupling_eV": 1.17, "r²SCAN_gap_with_the_coupling_eV": 1.16, "valence_top_at": "Γ", "conduction_bottom_at": "Γ", "valence_spin_splitting_meV": 0, "valence_spin_splitting_coefficient_α_eV_Å": "under 0.05", "conduction_spin_splitting_meV": 0, "conduction_spin_splitting_coefficient_α_eV_Å": 0.11}, "ground_state": {"method": "r²SCAN+rVV10", "program": "dft", "energy_above_hull_meV_per_atom": 8, "magnetic_order": "none"}, "notes_on_the_results": {"notes": ["Without the coupling, neither edge is a threefold level that lies clear of the other bands, so no split-off energy is given.", "Spins at the valence edge: the band's two branches lie within 1 meV of each other. Near Γ they have no splitting that is linear in k, or one with a coefficient under 0.05 eV Å. The fit gives about 0.046, which is too small to be resolved here.", "Spins at the conduction edge: the band's two branches lie within 1 meV of each other. Near Γ they part by 2αk, with a linear coefficient α of 0.11 eV Å across [0 0 1] and next to nothing along it. The spins turn the opposite way to k as k goes round the point, in Dresselhaus's pattern. Their component along any one axis makes up at most 50% of their squared length, with each direction of k weighted by its splitting squared. Rashba's pattern makes up 0% of the spins' squared length, with the same weights.", "The remaining notes are on the crystal's structure and ground state.", "The crystal lies 8 meV per atom above another structure of this formula, one built by analogy with a form of CuIn₅Te₈, in space group C2."]}, "run_times": {"this_property": ["r²SCAN single point, 2 runs (14 atoms): 13 s (32 k-points) and 25 s (100 k-points) on 4 vCPUs (AMD EPYC).", "r²SCAN single point with band energies, 2 runs (14 atoms, 32 k-points): 18 s (bands at 9 k-points) and 28 s (bands at 25 k-points) on 4 vCPUs (AMD EPYC).", "r²SCAN+SOC single point with band energies (14 atoms, 32 k-points, with a search for the band edges over many further k-points): 72 s on 16 vCPUs (AMD EPYC).", "Together these used 25 vCPU-minutes."]}}